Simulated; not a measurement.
{"material": "TaN on Ge(110)", "family": "metallic compounds on silicon and germanium", "design": {"semiconductor": "Ge", "face": "(110)", "contact": "TaN"}, "name": "TaN on Ge(110)", "semiconductor": "Ge", "semiconductor_face": "(110)", "contact": "TaN", "contact_structure": "rock salt", "contact_space_group": "Fm-3m", "spin": "none, so any magnetic order is left out", "terminating_element": null, "segregated_element": null, "method": "Periodic cells of alternating semiconductor and contact, each with two interfaces and its own orientation of the contact, which takes the strain. The learned potential PET-MAD chose each cell's endings and arrangement. Our DFT code then relaxed all but the semiconductor's middle in r²SCAN (PAW, 480 eV). A barrier joins r²SCAN's Fermi level to the bulk's HSE06 band edges through the electrostatic potential in that middle, with spin–orbit coupling in the valence edge. It and the interface energy are means of the cell's two interfaces. The interface energy is against the bulk semiconductor and a bulk supercell of the strained contact that is free to distort, at the chemical potentials given, which are in the middle of any range that is left free, and against the pure element for any added atoms. That supercell has the area in which the cell was searched, and is at least 8 Å thick. The interface energy with no reservoir has each cell at the potentials that favour it least, of those that the two crystals allow. A relaxation has settled once its forces are under 0.12 eV/Å and the next step promises under 0.03 eV, or once they are under 0.35 eV/Å and two steps have gained under 0.03 eV.", "check_against_measurements": {"summary": "This method failed its comparison with measurements on such contacts. Against published barriers of 12 compound contacts on Si and Ge, half of them sputtered nitrides and most with one reading, it was 0.30 eV off (root mean square). The difference between two contacts was 0.36 eV off, which is worse than the 0.26 eV of predicting none, and had the right sign in only 7 of 18 pairs that differ by 0.2 eV or more. Three of the nitrides, including the worst miss, had an amorphous layer at the interface, which the calculation lacks, but it fails without them too. SiGe and interface energies are unchecked. So these values are this method's, and aren't known to be a real contact's.", "properties": {}}, "known_limit": "In the comparison with measurements, six of the seven contacts on Ge whose electron barriers were calculated under 0.35 eV measure 0.49 to 0.60 eV. So a low calculated electron barrier on Ge, or a high one for holes, is probably not a real contact's.", "notes": ["every interface is clean and at 0 K; the search lets the outer 3 to 4 Å of each crystal mix, which for a reactive metal can take up most or all of the contact, as that may be only 11 Å thick", "the search is short and can miss the lowest arrangement, and the barriers have no image lowering or band bending", "the k-mesh is shifted to leave out the zone's centre, so states at a band's very edge aren't sampled; a negative barrier means that the Fermi level lies in the band, and its size is rough", "VASP supplied the band edges' small steps from the k-mesh to the true extrema, and the spin–orbit shift"], "caution": "Some of these results are doubtful; see the notes after them.", "electron_barrier_eV": 0.74, "hole_barrier_eV": -0.09, "hse06_band_gap_eV": 0.65, "interface_energy_J_per_m2": 1.06, "interface_energy_with_no_reservoir_J_per_m2": 1.37, "values_are": "means over the cells", "cells_without_a_result": 0, "barrier_standard_error_eV": 0.07, "barrier_standard_error_is": "from the difference between a cell's two interfaces", "chemical_potentials_against_the_elements_eV": {"Ge": 0.0, "Ta": -0.96, "N": -0.96}, "cells": [{"contact_face": "(100)", "contact_strains_percent": [2.1, -3.8], "area_angstrom2": 113.9, "formula": "Ge140N73Ta68", "electron_barrier_eV": 0.73, "hole_barrier_eV": -0.07, "interface_energy_J_per_m2": 0.97, "rough_electron_barriers_at_the_semiconductors_upper_and_lower_faces_from_the_field_in_its_middle_eV": [0.6, 0.85], "k_mesh": [4, 2, 1], "largest_force_eV_per_angstrom": 0.112, "relaxation_settled": true, "thickest_mixed_layer_angstrom": 0.0, "contact_atoms": 141, "contact_atoms_over_3.6_angstrom_from_the_semiconductors": 97, "structure_from_the_learned_potential": {"lattice_angstrom": [[-8.027, 5.676, 0.0], [-4.013, -11.351, 0.0], [-1.104, 5.791, 42.606]], "species": ["N", "N", "N", "N", "N", "N", "N", "N", "N", "N", "N", "N", "Ta", "Ta", "Ta", "Ta", "Ta", "Ta", "Ta", "Ta", "Ta", "Ta", "Ta", "Ta", "N", "N", "N", "Ta", "N", "Ta", "N", "Ta", "N", "Ta", "N", "Ta", "N", "Ta", "N", "N", "N", "N", "Ta", "Ta", "Ta", "Ge", "Ge", "Ge", "Ge", "Ge", "Ge", "Ge", "Ge", "Ge", "Ge", "Ge", "Ge", "Ge", "Ge", "Ge", "Ge", "Ge", "Ge", "Ge", "Ge", "Ge", "Ge", "Ge", "Ge", "Ge", "Ge", "Ge", "Ge", "Ge", "Ge", "Ge", "Ge", "Ge", "Ge", "Ge", "Ge", "Ge", "Ge", "Ge", "Ge", "Ge", "Ge", "Ge", "Ge", "Ge", "Ge", "Ge", "Ge", "Ge", "Ge", "Ge", "Ge", "Ge", "Ge", "Ge", "Ge", "Ge", "Ge", "Ge", "Ge", "Ge", "Ge", "Ge", "Ge", "Ge", "Ge", "Ge", "Ge", "Ge", "Ge", "Ge", "Ge", "Ge", "Ge", "Ge", "Ge", "Ge", "Ge", "Ge", "Ge", "Ge", "Ge", "Ge", "Ge", "Ge", "Ge", "Ge", "Ge", "Ge", "Ge", "Ge", "Ge", "Ge", "Ge", "Ge", "Ge", "Ge", "Ge", "Ge", "Ge", "Ge", "Ge", "Ge", "Ge", "Ge", "Ge", "Ge", "Ge", "Ge", "Ge", "Ge", "Ge", "Ge", "Ge", "Ge", "Ge", "Ge", "Ge", "Ge", "Ge", "Ge", "Ge", "Ge", "Ge", "Ge", "Ge", "Ge", "Ge", "Ge", "Ge", "Ge", "Ge", "Ge", "Ge", "Ge", "Ge", "Ge", "Ge", "Ge", "Ge", "N", "Ta", "Ta", "Ta", "N", "N", "N", "Ta", "Ta", "N", "Ta", "N", "N", "Ta", "Ta", "N", "Ta", "N", "N", "Ta", "Ta", "N", "N", "N", "Ta", "Ta", "Ta", "Ta", "Ta", "Ta", "Ta", "Ta", "Ta", "Ta", "Ta", "Ta", "N", "N", "N", "N", "N", "N", "N", "N", "N", "N", "N", "N", "N", "N", "N", "N", "N", "N", "N", "N", "N", "N", "N", "N", "Ta", "Ta", "Ta", "Ta", "Ta", "Ta", "Ta", "Ta", "Ta", "Ta", "Ta", "Ta", "N", "N", "N", "N", "N", "N", "N", "N", "N", "N", "N", "N", "Ta", "Ta", "Ta", "Ta", "Ta", "Ta", "Ta", "Ta", "Ta", "Ta", "Ta", "Ta"], "cartesian_positions_angstrom": [[-8.202, 3.411, -16.975], [-6.247, -0.393, -17.052], [-2.226, 1.523, -16.994], [-4.999, 2.536, -16.972], [-4.179, -4.161, -16.984], [-11.012, -5.028, -17.043], [-8.218, -6.068, -16.902], [-2.952, -1.227, -16.883], [-5.01, -6.913, -17.058], [-9.045, 0.632, -16.758], [-6.984, -3.115, -16.891], [-10.245, -2.276, -16.864], [-6.977, -7.824, -17.03], [-3.03, -5.937, -16.976], [-4.246, 0.523, -16.956], [-5.003, -2.18, -16.959], [-6.229, 4.342, -16.885], [-4.179, -8.901, -16.898], [-2.185, -3.238, -16.936], [-0.956, -0.231, -16.832], [-9.003, -4.077, -16.987], [-6.161, -5.106, -16.943], [-8.207, -1.335, -16.969], [-7.047, 1.564, -16.831], [-1.909, -3.047, -14.892], [-7.172, -7.924, -14.924], [-8.313, -1.357, -14.886], [-5.987, -9.657, -14.802], [-4.171, -8.52, -14.841], [-8.181, -6.152, -14.758], [-6.062, 4.306, -14.796], [-3.368, -1.29, -14.764], [-5.086, -2.256, -14.833], [-6.806, -3.227, -14.745], [-2.953, -5.988, -14.791], [-5.333, 2.244, -14.752], [-3.991, 0.668, -14.783], [-9.946, -2.496, -14.719], [-7.251, 1.576, -14.659], [-1.224, -0.218, -14.653], [-6.149, -5.193, -14.758], [-8.889, -4.174, -14.744], [-8.156, 3.788, -14.658], [-4.697, -6.627, -14.301], [-9.046, 0.726, -14.351], [-6.133, -8.666, -12.168], [-6.207, -2.632, -12.163], [-3.887, -1.669, -12.145], [-7.952, -6.94, -12.126], [-5.75, 2.714, -12.092], [-1.907, -3.378, -12.12], [-8.185, -0.904, -12.129], [-10.104, -2.548, -12.028], [-7.944, 3.884, -12.0], [-4.22, -7.026, -11.81], [-10.045, -4.227, -10.181], [-8.005, 5.6, -10.19], [-3.918, -0.166, -10.136], [-1.985, 1.349, -10.105], [-8.03, -5.628, -10.078], [-6.143, -4.077, -10.097], [-5.898, 1.331, -10.072], [-4.146, -5.532, -9.922], [-8.002, 0.047, -9.916], [-2.01, -4.298, -9.892], [-10.072, -2.862, -8.083], [-6.034, -8.559, -8.073], [-5.97, 2.803, -8.069], [-7.977, 4.273, -8.075], [-8.015, -7.071, -8.062], [-4.001, -1.418, -8.024], [-6.034, -2.813, -8.005], [-4.063, -7.09, -8.021], [-1.986, -2.804, -7.988], [-8.047, -1.435, -7.999], [-6.02, -4.257, -6.02], [-6.02, 1.419, -6.02], [-2.007, -4.257, -6.02], [-2.007, 1.419, -6.02], [-10.033, -4.257, -6.02], [-4.013, 0.0, -6.02], [-8.027, -5.676, -6.02], [0.0, 0.0, -6.02], [-4.013, -5.676, -6.02], [-8.027, 0.0, -6.02], [-4.013, -1.419, -4.013], [-8.027, -7.095, -4.013], [-8.027, 4.257, -4.013], [-4.013, -7.095, -4.013], [-8.027, -1.419, -4.013], [-6.02, -8.514, -4.013], [-6.02, -2.838, -4.013], [-10.033, -2.838, -4.013], [-2.007, -2.838, -4.013], [-6.02, 2.838, -4.013], [-2.007, 1.419, -2.007], [-6.02, -4.257, -2.007], [-10.033, -4.257, -2.007], [-2.007, -4.257, -2.007], [-6.02, 1.419, -2.007], [-4.013, -5.676, -2.007], [-4.013, 0.0, -2.007], [-8.027, 0.0, -2.007], [0.0, 0.0, -2.007], [-8.027, -5.676, -2.007], [-4.013, -7.095, 0.0], [-4.013, -1.419, 0.0], [-8.027, -1.419, 0.0], [-8.027, 4.257, 0.0], [-8.027, -7.095, 0.0], [-2.007, -2.838, 0.0], [-6.02, -8.514, 0.0], [-6.02, 2.838, 0.0], [-10.033, -2.838, 0.0], [-6.02, -2.838, 0.0], [-2.007, -4.257, 2.007], [-2.007, 1.419, 2.007], [-6.02, 1.419, 2.007], [-10.033, -4.257, 2.007], [-6.02, -4.257, 2.007], [0.0, 0.0, 2.007], [-4.013, -5.676, 2.007], [-8.027, -5.676, 2.007], [-8.027, 0.0, 2.007], [-4.013, 0.0, 2.007], [-8.027, 4.257, 4.013], [-4.013, -7.095, 4.013], [-8.027, -7.095, 4.013], [-8.027, -1.419, 4.013], [-4.013, -1.419, 4.013], [-10.033, -2.838, 4.013], [-2.007, -2.838, 4.013], [-6.02, -2.838, 4.013], [-6.02, 2.838, 4.013], [-6.02, -8.514, 4.013], [-10.033, -4.257, 6.02], [-2.007, -4.257, 6.02], [-6.02, -4.257, 6.02], [-6.02, 1.419, 6.02], [-2.007, 1.419, 6.02], [-8.027, 0.0, 6.02], [0.0, 0.0, 6.02], [-4.013, 0.0, 6.02], [-8.027, -5.676, 6.02], [-4.013, -5.676, 6.02], [-6.028, -8.491, 7.993], [-6.034, 2.834, 8.006], [-8.036, -7.076, 8.032], [-8.029, 4.264, 8.036], [-4.014, -7.086, 8.04], [-4.004, -1.419, 8.043], [-6.008, -2.838, 8.049], [-10.04, -2.843, 8.053], [-8.032, -1.422, 8.063], [-2.0, -2.858, 8.052], [-2.031, 1.42, 9.956], [-6.079, 1.37, 9.966], [-7.992, -5.574, 9.991], [-4.031, -11.313, 10.033], [-4.037, 0.008, 10.048], [-3.989, -5.707, 10.082], [-2.007, -4.288, 10.069], [-5.962, -4.212, 10.102], [-10.024, -4.217, 10.107], [-8.056, -0.099, 10.156], [-6.042, 2.968, 11.78], [-6.006, -8.474, 11.888], [-8.012, -7.061, 11.886], [-8.166, 4.215, 11.975], [-3.955, -7.187, 12.064], [-2.132, -2.884, 12.081], [-4.044, -1.334, 12.117], [-5.98, -2.869, 12.202], [-9.997, -2.98, 12.269], [-7.986, -1.417, 12.326], [-5.788, 1.763, 13.834], [-6.014, -9.705, 13.945], [-7.935, 0.337, 14.153], [-0.444, -0.377, 14.16], [-10.303, -4.643, 14.179], [-3.998, 0.106, 14.181], [-2.162, -4.204, 14.16], [-8.182, -6.463, 14.262], [-3.866, -6.101, 14.231], [-5.375, -4.041, 14.287], [-5.078, 3.249, 14.911], [-6.229, -5.899, 16.098], [-4.208, -9.727, 16.128], [-7.228, -8.727, 16.141], [-8.08, 2.542, 16.72], [-3.205, -2.058, 16.782], [-5.336, -7.846, 16.806], [-7.533, 0.461, 16.801], [-5.991, 3.525, 16.755], [-2.106, 0.804, 16.885], [-1.11, -1.206, 16.789], [-6.084, -1.104, 16.831], [-10.475, -3.109, 16.906], [-2.157, -3.837, 16.817], [-9.25, -4.909, 16.774], [-9.399, -0.246, 16.9], [-5.458, -3.137, 16.858], [-7.243, -4.133, 16.852], [-11.202, -5.871, 16.899], [-3.336, -6.82, 16.888], [-4.064, -0.206, 16.88], [-4.3, -4.914, 16.893], [-8.06, -6.877, 16.996], [-5.016, 1.7, 17.006], [-8.308, 2.533, 18.933], [-3.059, -2.022, 19.024], [-5.148, -7.742, 18.95], [-10.315, -3.114, 18.967], [-2.238, 0.697, 19.064], [-6.35, -1.238, 18.954], [-9.132, -0.194, 19.044], [-7.144, -3.927, 18.982], [-8.256, -6.888, 19.107], [-11.074, -5.829, 19.048], [-4.36, -5.058, 19.012], [-5.055, 1.763, 19.111], [-7.066, 0.772, 18.995], [-9.081, -4.895, 18.948], [-1.003, -1.102, 18.914], [-5.068, -3.006, 19.065], [-8.335, -2.159, 19.059], [-6.324, 3.508, 18.968], [-3.094, -6.821, 19.136], [-2.367, -4.064, 18.955], [-4.27, -9.693, 19.176], [-6.319, -5.928, 19.17], [-4.317, -0.245, 19.02], [-7.091, -8.702, 19.087], [-9.366, -0.26, 21.331], [-6.046, -1.124, 21.136], [-3.325, -2.136, 21.314], [-10.081, -3.015, 21.248], [-7.362, -4.056, 21.212], [-4.047, -4.896, 21.165], [-11.389, -5.924, 21.213], [-8.066, -6.799, 21.393], [-5.36, -7.826, 21.209], [-8.082, 2.642, 21.255], [-5.376, 1.632, 21.29], [-2.05, 0.768, 21.356], [-9.322, -5.032, 21.174], [-6.096, -5.819, 21.345], [-3.306, -6.907, 21.33], [-6.111, 3.652, 21.159], [-7.316, -8.811, 21.264], [-4.107, -9.59, 21.37], [-7.313, 0.632, 21.202], [-4.089, -0.128, 21.171], [-1.284, -1.232, 21.1], [-8.108, -2.05, 21.251], [-5.3, -3.122, 21.291], [-2.092, -3.93, 21.104], [-8.399, -2.155, 23.417], [-5.044, -3.014, 23.487], [-2.315, -4.021, 23.319], [-9.085, -4.902, 23.393], [-6.343, -5.924, 23.578], [-3.041, -6.778, 23.518], [-6.346, 3.541, 23.363], [-7.055, -8.677, 23.451], [-4.382, -9.73, 23.582], [-7.048, 0.767, 23.397], [-4.358, -0.265, 23.35], [-1.066, -1.143, 23.289], [-8.316, -6.908, 23.57], [-5.098, -7.709, 23.424], [-10.36, -3.13, 23.457], [-5.088, 1.757, 23.435], [-2.306, 0.644, 23.556], [-11.144, -5.81, 23.383], [-6.31, -1.249, 23.346], [-3.095, -2.03, 23.554], [-8.299, 2.549, 23.527], [-7.111, -3.921, 23.412], [-4.29, -5.01, 23.367], [-9.101, -0.13, 23.529]]}, "structure_relaxed_in_r2scan": {"lattice_angstrom": [[-8.027, 5.676, 0.0], [-4.013, -11.351, 0.0], [-1.07, 5.841, 42.589]], "species": ["N", "N", "N", "N", "N", "N", "N", "N", "N", "N", "N", "N", "Ta", "Ta", "Ta", "Ta", "Ta", "Ta", "Ta", "Ta", "Ta", "Ta", "Ta", "Ta", "N", "N", "N", "Ta", "N", "Ta", "N", "Ta", "N", "Ta", "N", "Ta", "N", "Ta", "N", "N", "N", "N", "Ta", "Ta", "Ta", "Ge", "Ge", "Ge", "Ge", "Ge", "Ge", "Ge", "Ge", "Ge", "Ge", "Ge", "Ge", "Ge", "Ge", "Ge", "Ge", "Ge", "Ge", "Ge", "Ge", "Ge", "Ge", "Ge", "Ge", "Ge", "Ge", "Ge", "Ge", "Ge", "Ge", "Ge", "Ge", "Ge", "Ge", "Ge", "Ge", "Ge", "Ge", "Ge", "Ge", "Ge", "Ge", "Ge", "Ge", "Ge", "Ge", "Ge", "Ge", "Ge", "Ge", "Ge", "Ge", "Ge", "Ge", "Ge", "Ge", "Ge", "Ge", "Ge", "Ge", "Ge", "Ge", "Ge", "Ge", "Ge", "Ge", "Ge", "Ge", "Ge", "Ge", "Ge", "Ge", "Ge", "Ge", "Ge", "Ge", "Ge", "Ge", "Ge", "Ge", "Ge", "Ge", "Ge", "Ge", "Ge", "Ge", "Ge", "Ge", "Ge", "Ge", "Ge", "Ge", "Ge", "Ge", "Ge", "Ge", "Ge", "Ge", "Ge", "Ge", "Ge", "Ge", "Ge", "Ge", "Ge", "Ge", "Ge", "Ge", "Ge", "Ge", "Ge", "Ge", "Ge", "Ge", "Ge", "Ge", "Ge", "Ge", "Ge", "Ge", "Ge", "Ge", "Ge", "Ge", "Ge", "Ge", "Ge", "Ge", "Ge", "Ge", "Ge", "Ge", "Ge", "Ge", "Ge", "Ge", "Ge", "Ge", "Ge", "Ge", "N", "Ta", "Ta", "Ta", "N", "N", "N", "Ta", "Ta", "N", "Ta", "N", "N", "Ta", "Ta", "N", "Ta", "N", "N", "Ta", "Ta", "N", "N", "N", "Ta", "Ta", "Ta", "Ta", "Ta", "Ta", "Ta", "Ta", "Ta", "Ta", "Ta", "Ta", "N", "N", "N", "N", "N", "N", "N", "N", "N", "N", "N", "N", "N", "N", "N", "N", "N", "N", "N", "N", "N", "N", "N", "N", "Ta", "Ta", "Ta", "Ta", "Ta", "Ta", "Ta", "Ta", "Ta", "Ta", "Ta", "Ta", "N", "N", "N", "N", "N", "N", "N", "N", "N", "N", "N", "N", "Ta", "Ta", "Ta", "Ta", "Ta", "Ta", "Ta", "Ta", "Ta", "Ta", "Ta", "Ta"], "cartesian_positions_angstrom": [[-8.152, 3.33, -16.944], [-6.265, -0.446, -17.038], [-2.281, 1.441, -17.01], [-5.096, 2.488, -17.01], [-4.205, -4.187, -17.027], [-11.096, -5.062, -16.998], [-8.275, -6.127, -16.864], [-2.957, -1.3, -16.897], [-5.067, -6.99, -17.039], [-9.075, 0.529, -16.715], [-7.008, -3.207, -16.842], [-10.314, -2.307, -16.888], [-7.013, -7.897, -16.95], [-3.053, -5.974, -16.967], [-4.288, 0.484, -16.94], [-5.027, -2.21, -16.869], [-6.287, 4.338, -16.847], [-4.27, -8.963, -16.816], [-2.215, -3.342, -16.858], [-0.983, -0.293, -16.707], [-9.104, -4.121, -16.935], [-6.211, -5.184, -16.97], [-8.221, -1.43, -16.953], [-7.087, 1.454, -16.675], [-1.894, -3.044, -14.88], [-7.23, -7.989, -14.925], [-8.34, -1.463, -14.844], [-5.976, -9.665, -14.742], [-4.195, -8.529, -14.763], [-8.166, -6.105, -14.743], [-6.077, 4.2, -14.833], [-3.404, -1.262, -14.743], [-5.126, -2.252, -14.778], [-6.829, -3.138, -14.685], [-3.0, -6.036, -14.749], [-5.374, 2.177, -14.724], [-4.031, 0.634, -14.773], [-10.061, -2.571, -14.717], [-7.304, 1.523, -14.536], [-1.324, -0.25, -14.544], [-6.226, -5.214, -14.761], [-8.951, -4.221, -14.707], [-8.234, 3.785, -14.543], [-4.739, -6.624, -14.21], [-9.026, 0.599, -14.317], [-6.105, -8.624, -12.142], [-6.217, -2.707, -12.106], [-3.892, -1.731, -12.128], [-7.989, -6.98, -12.108], [-5.797, 2.687, -12.065], [-1.862, -3.398, -12.12], [-8.2, -0.95, -12.068], [-10.087, -2.625, -12.039], [-7.921, 3.951, -11.963], [-4.151, -7.023, -11.765], [-10.027, -4.23, -10.143], [-8.009, 5.622, -10.145], [-3.912, -0.19, -10.149], [-1.993, 1.36, -10.093], [-8.03, -5.653, -10.063], [-6.136, -4.106, -10.059], [-5.88, 1.316, -10.043], [-4.116, -5.513, -9.896], [-7.98, 0.043, -9.874], [-1.966, -4.292, -9.85], [-10.067, -2.853, -8.072], [-6.039, -8.552, -8.069], [-5.972, 2.804, -8.06], [-7.968, 4.268, -8.06], [-8.015, -7.08, -8.05], [-3.999, -1.413, -8.02], [-6.02, -2.815, -7.995], [-4.051, -7.095, -8.01], [-1.99, -2.779, -7.97], [-8.03, -1.456, -7.975], [-6.02, -4.257, -6.02], [-6.02, 1.419, -6.02], [-2.007, -4.257, -6.02], [-2.007, 1.419, -6.02], [-10.033, -4.257, -6.02], [-4.013, 0.0, -6.02], [-8.027, -5.676, -6.02], [0.0, 0.0, -6.02], [-4.013, -5.676, -6.02], [-8.027, 0.0, -6.02], [-4.013, -1.419, -4.013], [-8.027, -7.095, -4.013], [-8.027, 4.257, -4.013], [-4.013, -7.095, -4.013], [-8.027, -1.419, -4.013], [-6.02, -8.514, -4.013], [-6.02, -2.838, -4.013], [-10.033, -2.838, -4.013], [-2.007, -2.838, -4.013], [-6.02, 2.838, -4.013], [-2.007, 1.419, -2.007], [-6.02, -4.257, -2.007], [-10.033, -4.257, -2.007], [-2.007, -4.257, -2.007], [-6.02, 1.419, -2.007], [-4.013, -5.676, -2.007], [-4.013, 0.0, -2.007], [-8.027, 0.0, -2.007], [0.0, 0.0, -2.007], [-8.027, -5.676, -2.007], [-4.013, -7.095, 0.0], [-4.013, -1.419, 0.0], [-8.027, -1.419, 0.0], [-8.027, 4.257, 0.0], [-8.027, -7.095, 0.0], [-2.007, -2.838, 0.0], [-6.02, -8.514, 0.0], [-6.02, 2.838, 0.0], [-10.033, -2.838, 0.0], [-6.02, -2.838, 0.0], [-2.007, -4.257, 2.007], [-2.007, 1.419, 2.007], [-6.02, 1.419, 2.007], [-10.033, -4.257, 2.007], [-6.02, -4.257, 2.007], [0.0, 0.0, 2.007], [-4.013, -5.676, 2.007], [-8.027, -5.676, 2.007], [-8.027, 0.0, 2.007], [-4.013, 0.0, 2.007], [-8.027, 4.257, 4.013], [-4.013, -7.095, 4.013], [-8.027, -7.095, 4.013], [-8.027, -1.419, 4.013], [-4.013, -1.419, 4.013], [-10.033, -2.838, 4.013], [-2.007, -2.838, 4.013], [-6.02, -2.838, 4.013], [-6.02, 2.838, 4.013], [-6.02, -8.514, 4.013], [-10.033, -4.257, 6.02], [-2.007, -4.257, 6.02], [-6.02, -4.257, 6.02], [-6.02, 1.419, 6.02], [-2.007, 1.419, 6.02], [-8.027, 0.0, 6.02], [0.0, 0.0, 6.02], [-4.013, 0.0, 6.02], [-8.027, -5.676, 6.02], [-4.013, -5.676, 6.02], [-6.022, -8.495, 7.992], [-6.026, 2.839, 7.998], [-8.025, -7.081, 8.027], [-8.022, 4.261, 8.029], [-4.013, -7.089, 8.027], [-3.999, -1.418, 8.037], [-6.001, -2.828, 8.033], [-10.039, -2.836, 8.04], [-8.03, -1.426, 8.05], [-1.993, -2.848, 8.039], [-2.02, 1.415, 9.953], [-6.068, 1.356, 9.94], [-7.986, -5.565, 9.975], [-4.014, -11.307, 10.019], [-4.024, -0.001, 10.053], [-3.982, -5.694, 10.048], [-2.001, -4.279, 10.044], [-5.953, -4.211, 10.065], [-10.014, -4.211, 10.086], [-8.055, -0.088, 10.127], [-6.017, 2.947, 11.752], [-5.982, -8.448, 11.864], [-8.007, -7.063, 11.857], [-8.126, 4.201, 11.941], [-3.956, -7.122, 12.051], [-2.1, -2.885, 12.061], [-4.011, -1.348, 12.122], [-5.977, -2.857, 12.147], [-10.019, -2.936, 12.218], [-7.976, -1.41, 12.278], [-5.764, 1.739, 13.783], [-5.983, -9.69, 13.914], [-7.878, 0.297, 14.123], [-0.404, -0.336, 14.115], [-10.29, -4.589, 14.152], [-3.961, 0.112, 14.181], [-2.044, -4.186, 14.125], [-8.232, -6.444, 14.212], [-3.852, -5.981, 14.194], [-5.584, -4.119, 14.21], [-5.111, 3.241, 14.894], [-6.316, -5.915, 15.992], [-4.168, -9.777, 16.096], [-7.195, -8.71, 16.097], [-8.012, 2.468, 16.681], [-3.218, -2.079, 16.831], [-5.349, -7.864, 16.747], [-7.567, 0.362, 16.736], [-5.965, 3.506, 16.757], [-2.095, 0.812, 16.836], [-1.11, -1.253, 16.734], [-6.059, -1.107, 16.823], [-10.551, -3.155, 16.924], [-2.14, -3.832, 16.804], [-9.212, -4.919, 16.79], [-9.418, -0.247, 16.907], [-5.499, -3.171, 16.817], [-7.274, -4.154, 16.783], [-11.194, -5.894, 16.903], [-3.437, -6.828, 16.87], [-3.998, -0.22, 16.906], [-4.325, -4.891, 16.828], [-8.069, -6.878, 16.958], [-4.931, 1.723, 16.997], [-8.292, 2.493, 18.837], [-3.107, -2.048, 19.084], [-5.155, -7.723, 18.905], [-10.306, -3.11, 18.912], [-2.241, 0.669, 19.003], [-6.355, -1.26, 18.917], [-9.131, -0.169, 19.072], [-7.151, -3.92, 18.897], [-8.271, -6.908, 19.09], [-11.11, -5.786, 19.036], [-4.358, -5.071, 18.908], [-5.063, 1.768, 19.086], [-7.046, 0.758, 18.923], [-9.086, -4.906, 18.988], [-0.98, -1.147, 18.851], [-5.076, -3.013, 19.084], [-8.32, -2.149, 19.099], [-6.37, 3.521, 18.986], [-3.098, -6.836, 19.133], [-2.402, -4.079, 18.976], [-4.266, -9.664, 19.132], [-6.325, -5.916, 19.128], [-4.349, -0.25, 19.075], [-7.119, -8.726, 19.166], [-9.379, -0.238, 21.374], [-6.078, -1.167, 21.132], [-3.339, -2.128, 21.362], [-10.117, -3.046, 21.214], [-7.373, -4.028, 21.16], [-4.069, -4.946, 21.129], [-11.423, -5.919, 21.186], [-8.085, -6.833, 21.367], [-5.394, -7.789, 21.175], [-8.136, 2.613, 21.27], [-5.402, 1.631, 21.224], [-2.058, 0.725, 21.316], [-9.338, -5.064, 21.199], [-6.142, -5.79, 21.347], [-3.321, -6.93, 21.349], [-6.139, 3.648, 21.168], [-7.292, -8.847, 21.343], [-4.172, -9.565, 21.373], [-7.338, 0.595, 21.07], [-4.104, -0.115, 21.204], [-1.307, -1.258, 21.018], [-8.163, -2.049, 21.332], [-5.275, -3.17, 21.307], [-2.134, -3.918, 21.092], [-8.434, -2.16, 23.477], [-5.072, -3.035, 23.516], [-2.306, -4.033, 23.326], [-9.091, -4.942, 23.383], [-6.315, -5.9, 23.597], [-3.068, -6.838, 23.52], [-6.338, 3.543, 23.395], [-7.061, -8.696, 23.564], [-4.379, -9.713, 23.636], [-7.09, 0.744, 23.303], [-4.36, -0.286, 23.395], [-1.094, -1.162, 23.256], [-8.31, -6.939, 23.585], [-5.121, -7.708, 23.376], [-10.371, -3.193, 23.42], [-5.111, 1.749, 23.351], [-2.297, 0.636, 23.57], [-11.196, -5.814, 23.333], [-6.33, -1.271, 23.33], [-3.087, -2.05, 23.58], [-8.305, 2.543, 23.582], [-7.147, -3.907, 23.38], [-4.278, -5.015, 23.326], [-9.111, -0.14, 23.592]]}}, {"contact_face": "(111)", "contact_strains_percent": [5.4, -3.2], "area_angstrom2": 68.3, "formula": "Ge79N40Ta38", "electron_barrier_eV": 0.78, "hole_barrier_eV": -0.13, "interface_energy_J_per_m2": 1.28, "rough_electron_barriers_at_the_semiconductors_upper_and_lower_faces_from_the_field_in_its_middle_eV": [0.63, 0.93], "k_mesh": [6, 2, 1], "largest_force_eV_per_angstrom": 0.111, "relaxation_settled": true, "thickest_mixed_layer_angstrom": 0.0, "contact_atoms": 78, "contact_atoms_over_3.6_angstrom_from_the_semiconductors": 55, "structure_from_the_learned_potential": {"lattice_angstrom": [[0.0, 5.676, 0.0], [-12.04, 0.0, 0.0], [-5.54, 0.276, 40.331]], "species": ["Ta", "Ta", "Ta", "Ta", "Ta", "Ta", "Ta", "Ta", "N", "N", "N", "N", "N", "N", "N", "N", "Ta", "Ta", "Ta", "Ge", "Ge", "Ge", "Ge", "Ge", "Ge", "Ge", "Ge", "Ge", "Ge", "Ge", "Ge", "Ge", "Ge", "Ge", "Ge", "Ge", "Ge", "Ge", "Ge", "Ge", "Ge", "Ge", "Ge", "Ge", "Ge", "Ge", "Ge", "Ge", "Ge", "Ge", "Ge", "Ge", "Ge", "Ge", "Ge", "Ge", "Ge", "Ge", "Ge", "Ge", "Ge", "Ge", "Ge", "Ge", "Ge", "Ge", "Ge", "Ge", "Ge", "Ge", "Ge", "Ge", "Ge", "Ge", "Ge", "Ge", "Ge", "Ge", "Ge", "Ge", "Ge", "Ge", "Ge", "Ge", "Ge", "Ge", "Ge", "Ge", "Ge", "Ge", "Ge", "Ge", "Ge", "Ge", "Ge", "Ge", "Ge", "Ge", "Ta", "Ta", "Ta", "N", "N", "N", "N", "N", "N", "N", "N", "Ta", "Ta", "Ta", "Ta", "Ta", "Ta", "Ta", "Ta", "N", "N", "N", "N", "N", "N", "N", "N", "Ta", "Ta", "Ta", "Ta", "Ta", "Ta", "Ta", "Ta", "N", "N", "N", "N", "N", "N", "N", "N", "Ta", "Ta", "Ta", "Ta", "Ta", "Ta", "Ta", "Ta", "N", "N", "N", "N", "N", "N", "N", "N"], "cartesian_positions_angstrom": [[-4.015, 2.031, -16.525], [-0.974, 2.018, -16.458], [-10.01, 2.005, -16.41], [-6.966, 2.047, -16.428], [-2.441, 4.623, -16.238], [-5.527, 4.859, -16.139], [-8.519, 4.577, -16.163], [-11.54, 4.645, -16.115], [-3.971, 0.158, -15.325], [-5.437, 3.031, -15.264], [-7.013, 0.157, -15.181], [-2.52, 2.913, -15.196], [-1.025, 0.107, -15.135], [-10.02, 0.084, -15.093], [-8.461, 2.865, -15.083], [-11.533, 2.901, -15.093], [-2.604, 1.144, -14.175], [-8.45, 1.081, -14.1], [-11.559, 1.15, -14.07], [-4.785, 2.75, -13.372], [-3.316, 4.668, -12.471], [-6.948, 2.409, -12.224], [-8.299, 4.564, -12.186], [-11.839, 4.595, -12.183], [-1.534, 2.716, -12.161], [-10.083, 2.624, -12.124], [-3.958, 0.019, -10.249], [-6.103, 1.373, -10.127], [-1.935, 1.481, -10.046], [-8.088, 5.597, -9.97], [-12.003, 5.675, -9.973], [-10.024, 1.44, -9.96], [-4.017, 4.323, -8.128], [-5.995, 2.809, -8.085], [-2.023, 2.86, -8.026], [-0.006, 4.251, -7.999], [-10.04, 2.852, -7.987], [-8.017, 4.213, -7.986], [-2.007, 1.419, -6.02], [-10.033, 1.419, -6.02], [-6.02, 1.419, -6.02], [0.0, 0.0, -6.02], [-8.027, 0.0, -6.02], [-4.013, 0.0, -6.02], [0.0, 4.257, -4.013], [-8.027, 4.257, -4.013], [-4.013, 4.257, -4.013], [-10.033, 2.838, -4.013], [-6.02, 2.838, -4.013], [-2.007, 2.838, -4.013], [-10.033, 1.419, -2.007], [-6.02, 1.419, -2.007], [-2.007, 1.419, -2.007], [-8.027, 0.0, -2.007], [-4.013, 0.0, -2.007], [0.0, 0.0, -2.007], [-8.027, 4.257, 0.0], [-4.013, 4.257, 0.0], [0.0, 4.257, 0.0], [-6.02, 2.838, 0.0], [-2.007, 2.838, 0.0], [-10.033, 2.838, 0.0], [-6.02, 1.419, 2.007], [-2.007, 1.419, 2.007], [-10.033, 1.419, 2.007], [-4.013, 0.0, 2.007], [0.0, 0.0, 2.007], [-8.027, 0.0, 2.007], [-4.013, 4.257, 4.013], [0.0, 4.257, 4.013], [-8.027, 4.257, 4.013], [-2.007, 2.838, 4.013], [-10.033, 2.838, 4.013], [-6.02, 2.838, 4.013], [-2.007, 1.419, 6.02], [-10.033, 1.419, 6.02], [-6.02, 1.419, 6.02], [0.0, 0.0, 6.02], [-8.027, 0.0, 6.02], [-4.013, 0.0, 6.02], [-4.005, 4.192, 7.972], [-8.014, 4.246, 8.002], [-10.065, 2.9, 7.993], [-6.019, 2.81, 8.04], [-0.03, 4.305, 8.091], [-1.987, 2.789, 8.089], [-8.017, 0.079, 9.921], [-10.032, 1.475, 9.956], [-4.038, 5.569, 9.96], [-5.975, 1.445, 10.097], [-2.071, 1.358, 10.135], [-11.992, 5.656, 10.185], [-8.455, 4.672, 12.024], [-4.08, 4.46, 12.136], [-9.934, 2.49, 12.17], [-5.844, 2.652, 12.273], [-2.994, 2.253, 12.28], [-11.14, 4.664, 12.332], [-9.565, 0.428, 14.128], [-7.923, 3.223, 14.133], [-3.499, 0.418, 14.254], [-7.984, 1.302, 15.179], [-9.533, 4.179, 15.078], [-3.476, 4.264, 15.216], [-11.007, 1.259, 15.267], [-4.938, 1.264, 15.278], [-6.499, 4.139, 15.228], [-2.015, 1.266, 15.319], [-0.479, 4.101, 15.469], [-0.467, 2.287, 16.182], [-3.486, 2.558, 16.325], [-6.397, 2.234, 16.285], [-8.016, 5.118, 16.459], [-10.946, 5.031, 16.416], [-5.107, 5.0, 16.453], [-1.965, 5.065, 16.538], [-9.518, 2.457, 16.362], [-0.408, 0.448, 17.648], [-11.07, 3.12, 17.766], [-3.541, 0.498, 17.708], [-1.939, 3.025, 17.727], [-6.517, 0.522, 17.666], [-5.01, 3.093, 17.787], [-9.503, 0.632, 17.683], [-7.961, 3.105, 17.712], [-3.45, 4.215, 18.818], [-1.949, 1.188, 19.028], [-6.536, 4.284, 18.854], [-5.008, 1.225, 19.074], [-9.472, 4.291, 18.781], [-7.983, 1.254, 19.063], [-0.548, 4.257, 18.887], [-11.056, 1.266, 19.065], [-2.044, 4.932, 20.323], [-0.52, 2.444, 20.191], [-4.967, 4.891, 20.246], [-3.459, 2.372, 20.126], [-8.03, 4.976, 20.289], [-6.515, 2.461, 20.171], [-11.005, 4.933, 20.232], [-9.506, 2.45, 20.091], [-4.961, 3.07, 21.559], [-3.523, 0.45, 21.386], [-8.062, 3.126, 21.563], [-6.463, 0.442, 21.33], [-10.992, 3.124, 21.553], [-9.544, 0.482, 21.36], [-2.027, 3.105, 21.621], [-0.495, 0.437, 21.338], [-3.54, 4.276, 22.731], [-1.999, 1.123, 22.742], [-6.478, 4.241, 22.641], [-5.011, 1.125, 22.772], [-9.543, 4.334, 22.675], [-7.975, 1.147, 22.672], [-0.488, 4.28, 22.679], [-11.075, 1.175, 22.702]]}, "structure_relaxed_in_r2scan": {"lattice_angstrom": [[0.0, 5.676, 0.0], [-12.04, 0.0, 0.0], [-5.58, 0.028, 40.258]], "species": ["Ta", "Ta", "Ta", "Ta", "Ta", "Ta", "Ta", "Ta", "N", "N", "N", "N", "N", "N", "N", "N", "Ta", "Ta", "Ta", "Ge", "Ge", "Ge", "Ge", "Ge", "Ge", "Ge", "Ge", "Ge", "Ge", "Ge", "Ge", "Ge", "Ge", "Ge", "Ge", "Ge", "Ge", "Ge", "Ge", "Ge", "Ge", "Ge", "Ge", "Ge", "Ge", "Ge", "Ge", "Ge", "Ge", "Ge", "Ge", "Ge", "Ge", "Ge", "Ge", "Ge", "Ge", "Ge", "Ge", "Ge", "Ge", "Ge", "Ge", "Ge", "Ge", "Ge", "Ge", "Ge", "Ge", "Ge", "Ge", "Ge", "Ge", "Ge", "Ge", "Ge", "Ge", "Ge", "Ge", "Ge", "Ge", "Ge", "Ge", "Ge", "Ge", "Ge", "Ge", "Ge", "Ge", "Ge", "Ge", "Ge", "Ge", "Ge", "Ge", "Ge", "Ge", "Ge", "Ta", "Ta", "Ta", "N", "N", "N", "N", "N", "N", "N", "N", "Ta", "Ta", "Ta", "Ta", "Ta", "Ta", "Ta", "Ta", "N", "N", "N", "N", "N", "N", "N", "N", "Ta", "Ta", "Ta", "Ta", "Ta", "Ta", "Ta", "Ta", "N", "N", "N", "N", "N", "N", "N", "N", "Ta", "Ta", "Ta", "Ta", "Ta", "Ta", "Ta", "Ta", "N", "N", "N", "N", "N", "N", "N", "N"], "cartesian_positions_angstrom": [[-3.97, 1.99, -16.506], [-0.991, 1.968, -16.414], [-9.953, 1.949, -16.342], [-6.929, 1.986, -16.418], [-2.423, 4.603, -16.183], [-5.51, 4.852, -16.092], [-8.53, 4.53, -16.105], [-11.471, 4.551, -16.094], [-3.956, 0.119, -15.278], [-5.419, 2.995, -15.282], [-6.986, 0.13, -15.152], [-2.504, 2.939, -15.156], [-0.977, 0.063, -15.166], [-10.019, 0.05, -15.067], [-8.42, 2.851, -15.066], [-11.509, 2.864, -15.09], [-2.548, 1.155, -14.171], [-8.446, 1.05, -14.093], [-11.56, 1.119, -14.062], [-4.756, 2.714, -13.38], [-3.363, 4.707, -12.454], [-6.965, 2.463, -12.218], [-8.272, 4.61, -12.161], [-11.898, 4.608, -12.186], [-1.53, 2.663, -12.163], [-10.004, 2.571, -12.132], [-3.952, 0.028, -10.21], [-6.119, 1.398, -10.118], [-1.924, 1.471, -10.022], [-8.098, 5.616, -9.937], [-12.002, 5.646, -9.955], [-10.036, 1.438, -9.939], [-4.019, 4.314, -8.111], [-5.994, 2.812, -8.072], [-2.018, 2.864, -8.016], [-0.002, 4.241, -7.979], [-10.045, 2.853, -7.975], [-8.023, 4.206, -7.977], [-2.007, 1.419, -6.02], [-10.033, 1.419, -6.02], [-6.02, 1.419, -6.02], [0.0, 0.0, -6.02], [-8.027, 0.0, -6.02], [-4.013, 0.0, -6.02], [0.0, 4.257, -4.013], [-8.027, 4.257, -4.013], [-4.013, 4.257, -4.013], [-10.033, 2.838, -4.013], [-6.02, 2.838, -4.013], [-2.007, 2.838, -4.013], [-10.033, 1.419, -2.007], [-6.02, 1.419, -2.007], [-2.007, 1.419, -2.007], [-8.027, 0.0, -2.007], [-4.013, 0.0, -2.007], [0.0, 0.0, -2.007], [-8.027, 4.257, 0.0], [-4.013, 4.257, 0.0], [0.0, 4.257, 0.0], [-6.02, 2.838, 0.0], [-2.007, 2.838, 0.0], [-10.033, 2.838, 0.0], [-6.02, 1.419, 2.007], [-2.007, 1.419, 2.007], [-10.033, 1.419, 2.007], [-4.013, 0.0, 2.007], [0.0, 0.0, 2.007], [-8.027, 0.0, 2.007], [-4.013, 4.257, 4.013], [0.0, 4.257, 4.013], [-8.027, 4.257, 4.013], [-2.007, 2.838, 4.013], [-10.033, 2.838, 4.013], [-6.02, 2.838, 4.013], [-2.007, 1.419, 6.02], [-10.033, 1.419, 6.02], [-6.02, 1.419, 6.02], [0.0, 0.0, 6.02], [-8.027, 0.0, 6.02], [-4.013, 0.0, 6.02], [-4.011, 4.227, 7.993], [-8.005, 4.229, 7.985], [-10.053, 2.889, 7.984], [-6.01, 2.809, 8.038], [-0.029, 4.275, 8.053], [-1.999, 2.792, 8.087], [-8.024, 0.058, 9.894], [-10.033, 1.451, 9.93], [-4.042, 5.603, 10.005], [-6.015, 1.462, 10.113], [-2.001, 1.348, 10.124], [-11.961, 5.615, 10.127], [-8.519, 4.644, 11.999], [-4.098, 4.349, 12.102], [-9.984, 2.442, 12.179], [-6.073, 2.782, 12.221], [-2.983, 2.158, 12.245], [-11.188, 4.655, 12.32], [-9.604, 0.396, 14.115], [-7.969, 3.204, 14.117], [-3.501, 0.272, 14.246], [-8.025, 1.24, 15.159], [-9.603, 4.182, 15.081], [-3.502, 4.134, 15.18], [-11.033, 1.179, 15.303], [-4.953, 1.161, 15.203], [-6.561, 4.1, 15.241], [-2.015, 1.175, 15.265], [-0.496, 4.021, 15.451], [-0.54, 2.224, 16.19], [-3.494, 2.464, 16.267], [-6.392, 2.146, 16.199], [-8.086, 5.084, 16.488], [-11.013, 4.995, 16.427], [-5.148, 4.911, 16.395], [-2.006, 4.986, 16.523], [-9.542, 2.414, 16.3], [-0.456, 0.377, 17.631], [-11.095, 2.988, 17.749], [-3.555, 0.412, 17.622], [-1.965, 2.912, 17.748], [-6.529, 0.463, 17.616], [-5.017, 3.016, 17.728], [-9.539, 0.571, 17.647], [-7.963, 2.982, 17.689], [-3.468, 4.136, 18.792], [-1.98, 1.042, 19.037], [-6.528, 4.166, 18.814], [-4.987, 1.026, 19.04], [-9.516, 4.152, 18.733], [-8.003, 1.096, 19.058], [-0.523, 4.143, 18.845], [-11.032, 1.07, 19.067], [-2.04, 4.659, 20.32], [-0.497, 2.246, 20.117], [-5.0, 4.721, 20.259], [-3.497, 2.216, 20.105], [-8.038, 4.728, 20.24], [-6.512, 2.272, 20.047], [-11.053, 4.73, 20.25], [-9.521, 2.3, 20.069], [-5.038, 2.792, 21.493], [-3.529, 0.245, 21.3], [-8.015, 2.863, 21.544], [-6.527, 0.249, 21.293], [-11.016, 2.873, 21.545], [-9.554, 0.224, 21.265], [-1.987, 2.826, 21.588], [-0.564, 0.224, 21.32], [-3.557, 3.952, 22.677], [-2.05, 0.828, 22.73], [-6.487, 4.025, 22.635], [-5.014, 0.897, 22.717], [-9.538, 4.064, 22.629], [-8.025, 0.85, 22.646], [-0.505, 4.041, 22.671], [-11.052, 0.861, 22.682]]}}, {"contact_face": "(111)", "contact_strains_percent": [2.7, -3.7], "area_angstrom2": 91.1, "formula": "Ge102N55Ta49", "electron_barrier_eV": 0.66, "hole_barrier_eV": -0.01, "interface_energy_J_per_m2": 0.99, "rough_electron_barriers_at_the_semiconductors_upper_and_lower_faces_from_the_field_in_its_middle_eV": [0.45, 0.88], "k_mesh": [4, 2, 1], "largest_force_eV_per_angstrom": 0.131, "relaxation_settled": true, "thickest_mixed_layer_angstrom": 0.0, "contact_atoms": 104, "contact_atoms_over_3.6_angstrom_from_the_semiconductors": 69, "structure_from_the_learned_potential": {"lattice_angstrom": [[8.027, 0.0, 0.0], [0.0, 11.351, 0.0], [3.44, -1.466, 38.8]], "species": ["N", "N", "N", "N", "N", "N", "N", "N", "N", "N", "N", "Ta", "Ta", "Ta", "Ta", "Ta", "Ta", "Ta", "Ta", "Ta", "Ta", "Ta", "N", "N", "N", "N", "N", "N", "N", "N", "N", "N", "N", "Ge", "Ge", "Ge", "Ge", "Ge", "Ge", "Ge", "Ge", "Ge", "Ge", "Ge", "Ge", "Ge", "Ge", "Ge", "Ge", "Ge", "Ge", "Ge", "Ge", "Ge", "Ge", "Ge", "Ge", "Ge", "Ge", "Ge", "Ge", "Ge", "Ge", "Ge", "Ge", "Ge", "Ge", "Ge", "Ge", "Ge", "Ge", "Ge", "Ge", "Ge", "Ge", "Ge", "Ge", "Ge", "Ge", "Ge", "Ge", "Ge", "Ge", "Ge", "Ge", "Ge", "Ge", "Ge", "Ge", "Ge", "Ge", "Ge", "Ge", "Ge", "Ge", "Ge", "Ge", "Ge", "Ge", "Ge", "Ge", "Ge", "Ge", "Ge", "Ge", "Ge", "Ge", "Ge", "Ge", "Ge", "Ge", "Ge", "Ge", "Ge", "Ge", "Ge", "Ge", "Ge", "Ge", "Ge", "Ge", "Ge", "Ge", "Ge", "Ge", "Ge", "Ge", "Ge", "Ge", "Ge", "Ge", "Ge", "Ge", "Ge", "Ge", "Ta", "Ta", "Ta", "Ta", "Ta", "N", "N", "N", "N", "N", "N", "N", "N", "N", "N", "N", "Ta", "Ta", "Ta", "Ta", "Ta", "Ta", "Ta", "Ta", "Ta", "Ta", "Ta", "N", "N", "N", "N", "N", "N", "N", "N", "N", "N", "N", "Ta", "Ta", "Ta", "Ta", "Ta", "Ta", "Ta", "Ta", "Ta", "Ta", "Ta", "N", "N", "N", "N", "N", "N", "N", "N", "N", "N", "N", "Ta", "Ta", "Ta", "Ta", "Ta", "Ta", "Ta", "Ta", "Ta", "Ta", "Ta"], "cartesian_positions_angstrom": [[4.022, 3.58, -15.978], [6.831, 4.593, -16.047], [1.68, 5.721, -15.95], [1.026, 2.374, -16.003], [3.132, 0.282, -15.954], [4.706, 6.782, -15.873], [6.149, 1.312, -15.813], [0.225, 10.815, -15.853], [7.497, 7.599, -15.941], [5.346, 9.681, -15.975], [2.558, 8.703, -15.804], [2.215, 3.901, -14.764], [7.34, 2.846, -14.784], [5.129, 4.949, -14.694], [4.323, 1.793, -14.696], [1.549, 0.823, -14.547], [2.972, 6.879, -14.583], [0.091, 6.019, -14.523], [3.703, 10.154, -14.482], [5.865, 8.018, -14.452], [6.676, 11.196, -14.306], [0.81, 9.045, -14.557], [6.328, 6.277, -13.663], [7.824, 1.194, -13.582], [7.064, 9.373, -13.604], [5.62, 3.134, -13.669], [4.874, 0.095, -13.574], [0.403, 4.237, -13.627], [1.937, 10.412, -13.613], [1.2, 7.326, -13.6], [2.599, 2.193, -13.473], [4.145, 8.391, -13.378], [3.479, 5.195, -13.432], [5.857, 3.128, -11.776], [0.137, 4.06, -11.738], [2.214, 2.703, -11.653], [3.828, 4.519, -11.646], [4.061, 8.709, -11.418], [7.987, 10.971, -10.4], [0.058, 5.993, -10.2], [6.06, 1.224, -10.15], [4.067, 11.056, -10.139], [5.895, 7.312, -10.109], [2.148, 7.422, -10.08], [1.97, 1.019, -9.955], [3.972, 5.856, -9.681], [8.032, 4.354, -8.164], [6.053, 2.765, -8.127], [1.974, 2.755, -8.099], [8.0, 10.039, -8.084], [6.063, 8.541, -7.987], [4.048, 9.916, -7.971], [1.975, 8.615, -7.959], [4.013, 4.147, -7.961], [6.02, 7.095, -6.02], [6.02, 1.419, -6.02], [2.007, 7.095, -6.02], [2.007, 1.419, -6.02], [0.0, 0.0, -6.02], [0.0, 5.676, -6.02], [4.013, 0.0, -6.02], [4.013, 5.676, -6.02], [0.0, 9.932, -4.013], [0.0, 4.257, -4.013], [4.013, 9.932, -4.013], [4.013, 4.257, -4.013], [2.007, 2.838, -4.013], [2.007, 8.514, -4.013], [6.02, 2.838, -4.013], [6.02, 8.514, -4.013], [2.007, 1.419, -2.007], [2.007, 7.095, -2.007], [6.02, 1.419, -2.007], [6.02, 7.095, -2.007], [4.013, 5.676, -2.007], [4.013, 0.0, -2.007], [0.0, 5.676, -2.007], [0.0, 0.0, -2.007], [4.013, 4.257, 0.0], [4.013, 9.932, 0.0], [0.0, 4.257, 0.0], [0.0, 9.932, 0.0], [6.02, 8.514, 0.0], [6.02, 2.838, 0.0], [2.007, 8.514, 0.0], [2.007, 2.838, 0.0], [6.02, 7.095, 2.007], [6.02, 1.419, 2.007], [2.007, 7.095, 2.007], [2.007, 1.419, 2.007], [0.0, 0.0, 2.007], [0.0, 5.676, 2.007], [4.013, 0.0, 2.007], [4.013, 5.676, 2.007], [0.0, 9.932, 4.013], [0.0, 4.257, 4.013], [4.013, 9.932, 4.013], [4.013, 4.257, 4.013], [2.007, 2.838, 4.013], [2.007, 8.514, 4.013], [6.02, 2.838, 4.013], [6.02, 8.514, 4.013], [2.007, 1.419, 6.02], [2.007, 7.095, 6.02], [6.02, 1.419, 6.02], [6.02, 7.095, 6.02], [4.013, 5.676, 6.02], [4.013, 0.0, 6.02], [0.0, 5.676, 6.02], [0.0, 0.0, 6.02], [8.03, 4.18, 7.944], [5.99, 2.857, 7.976], [2.047, 2.857, 7.996], [4.039, 4.296, 8.025], [6.013, 8.501, 8.051], [7.995, 9.947, 8.056], [1.991, 8.526, 8.079], [4.011, 9.949, 8.109], [0.031, 5.469, 9.974], [1.989, 1.436, 9.976], [7.925, 0.149, 9.963], [2.001, 6.95, 10.005], [5.922, 1.56, 10.017], [6.194, 7.068, 10.049], [4.1, 5.683, 10.064], [4.01, 11.365, 10.168], [7.08, 8.235, 12.066], [3.781, 4.378, 12.117], [1.852, 2.568, 12.151], [7.924, 4.316, 12.171], [5.976, 2.692, 12.219], [7.652, 10.719, 12.25], [1.653, 7.206, 12.401], [4.1, 10.54, 12.509], [1.852, 0.089, 13.331], [1.902, 4.902, 14.101], [6.159, 0.725, 14.156], [4.053, 2.828, 14.178], [5.478, 9.007, 14.161], [7.757, 6.88, 14.215], [6.711, 10.253, 15.129], [5.228, 4.083, 15.166], [3.024, 6.096, 15.253], [7.407, 1.918, 15.263], [0.824, 8.184, 15.253], [4.504, 1.05, 15.341], [5.939, 7.201, 15.249], [2.274, 3.133, 15.282], [0.147, 5.116, 15.354], [1.639, 11.317, 15.284], [3.799, 9.185, 15.353], [1.983, 9.461, 16.293], [0.484, 3.247, 16.404], [6.285, 5.355, 16.334], [4.132, 7.352, 16.382], [7.832, 0.136, 16.384], [2.763, 1.386, 16.433], [5.016, 10.611, 16.55], [5.731, 2.464, 16.571], [7.155, 8.678, 16.542], [3.568, 4.428, 16.586], [1.361, 6.529, 16.602], [0.438, 9.974, 17.879], [5.35, 8.78, 17.775], [2.606, 8.017, 17.807], [1.016, 1.492, 17.698], [6.217, 0.716, 17.785], [3.211, 10.946, 17.658], [1.722, 4.696, 17.706], [6.985, 3.932, 17.79], [3.944, 2.604, 17.862], [7.523, 6.8, 17.693], [4.774, 5.881, 17.864], [7.403, 2.122, 18.951], [4.431, 0.822, 19.034], [1.678, 11.349, 19.157], [0.177, 5.237, 19.122], [5.162, 4.036, 18.923], [2.128, 3.004, 18.927], [0.779, 8.115, 18.973], [6.017, 7.234, 19.151], [2.892, 6.153, 18.935], [6.567, 10.257, 18.947], [3.78, 9.382, 19.123], [7.814, 0.338, 20.178], [5.064, 10.671, 20.483], [1.936, 9.485, 20.289], [0.51, 3.344, 20.362], [5.718, 2.389, 20.326], [2.882, 1.521, 20.35], [1.379, 6.638, 20.437], [6.312, 5.35, 20.247], [3.472, 4.45, 20.31], [7.203, 8.7, 20.365], [4.138, 7.489, 20.136], [6.923, 3.882, 21.745], [4.063, 2.748, 21.707], [1.101, 1.54, 21.604], [7.53, 6.838, 21.538], [4.752, 6.014, 21.636], [1.657, 4.799, 21.54], [0.335, 10.074, 21.643], [5.348, 8.797, 21.582], [2.639, 7.933, 21.655], [6.278, 0.681, 21.724], [3.161, 10.961, 21.53]]}, "structure_relaxed_in_r2scan": {"lattice_angstrom": [[8.027, 0.0, 0.0], [0.0, 11.351, 0.0], [3.455, -1.286, 38.779]], "species": ["N", "N", "N", "N", "N", "N", "N", "N", "N", "N", "N", "Ta", "Ta", "Ta", "Ta", "Ta", "Ta", "Ta", "Ta", "Ta", "Ta", "Ta", "N", "N", "N", "N", "N", "N", "N", "N", "N", "N", "N", "Ge", "Ge", "Ge", "Ge", "Ge", "Ge", "Ge", "Ge", "Ge", "Ge", "Ge", "Ge", "Ge", "Ge", "Ge", "Ge", "Ge", "Ge", "Ge", "Ge", "Ge", "Ge", "Ge", "Ge", "Ge", "Ge", "Ge", "Ge", "Ge", "Ge", "Ge", "Ge", "Ge", "Ge", "Ge", "Ge", "Ge", "Ge", "Ge", "Ge", "Ge", "Ge", "Ge", "Ge", "Ge", "Ge", "Ge", "Ge", "Ge", "Ge", "Ge", "Ge", "Ge", "Ge", "Ge", "Ge", "Ge", "Ge", "Ge", "Ge", "Ge", "Ge", "Ge", "Ge", "Ge", "Ge", "Ge", "Ge", "Ge", "Ge", "Ge", "Ge", "Ge", "Ge", "Ge", "Ge", "Ge", "Ge", "Ge", "Ge", "Ge", "Ge", "Ge", "Ge", "Ge", "Ge", "Ge", "Ge", "Ge", "Ge", "Ge", "Ge", "Ge", "Ge", "Ge", "Ge", "Ge", "Ge", "Ge", "Ge", "Ge", "Ge", "Ta", "Ta", "Ta", "Ta", "Ta", "N", "N", "N", "N", "N", "N", "N", "N", "N", "N", "N", "Ta", "Ta", "Ta", "Ta", "Ta", "Ta", "Ta", "Ta", "Ta", "Ta", "Ta", "N", "N", "N", "N", "N", "N", "N", "N", "N", "N", "N", "Ta", "Ta", "Ta", "Ta", "Ta", "Ta", "Ta", "Ta", "Ta", "Ta", "Ta", "N", "N", "N", "N", "N", "N", "N", "N", "N", "N", "N", "Ta", "Ta", "Ta", "Ta", "Ta", "Ta", "Ta", "Ta", "Ta", "Ta", "Ta"], "cartesian_positions_angstrom": [[4.084, 3.646, -15.96], [6.853, 4.574, -15.988], [1.623, 5.723, -15.839], [1.005, 2.298, -15.924], [3.122, 0.26, -15.871], [4.752, 6.709, -15.832], [6.154, 1.218, -15.697], [0.17, 10.802, -15.708], [7.521, 7.572, -15.881], [5.305, 9.598, -15.877], [2.586, 8.696, -15.706], [2.243, 3.881, -14.749], [7.313, 2.818, -14.766], [5.159, 4.909, -14.631], [4.366, 1.839, -14.679], [1.573, 0.828, -14.431], [2.949, 6.863, -14.56], [0.105, 6.018, -14.378], [3.765, 10.17, -14.397], [5.915, 8.048, -14.428], [6.747, 11.206, -14.138], [0.856, 9.067, -14.565], [6.323, 6.251, -13.618], [7.876, 1.223, -13.443], [7.062, 9.336, -13.546], [5.639, 3.154, -13.595], [4.895, 0.106, -13.509], [0.438, 4.208, -13.607], [1.966, 10.415, -13.551], [1.212, 7.32, -13.516], [2.634, 2.195, -13.44], [4.172, 8.382, -13.353], [3.496, 5.196, -13.422], [5.869, 3.137, -11.681], [0.166, 4.017, -11.702], [2.251, 2.693, -11.604], [3.835, 4.506, -11.61], [4.073, 8.666, -11.384], [7.976, 10.952, -10.411], [0.078, 5.976, -10.198], [6.058, 1.198, -10.115], [4.064, 11.042, -10.136], [5.888, 7.277, -10.072], [2.153, 7.423, -10.049], [1.961, 0.989, -9.941], [3.951, 5.852, -9.654], [8.029, 4.333, -8.138], [6.044, 2.763, -8.118], [1.974, 2.745, -8.098], [7.995, 10.041, -8.08], [6.065, 8.543, -7.972], [4.052, 9.912, -7.965], [1.97, 8.633, -7.941], [4.007, 4.128, -7.945], [6.02, 7.095, -6.02], [6.02, 1.419, -6.02], [2.007, 7.095, -6.02], [2.007, 1.419, -6.02], [0.0, 0.0, -6.02], [0.0, 5.676, -6.02], [4.013, 0.0, -6.02], [4.013, 5.676, -6.02], [0.0, 9.932, -4.013], [0.0, 4.257, -4.013], [4.013, 9.932, -4.013], [4.013, 4.257, -4.013], [2.007, 2.838, -4.013], [2.007, 8.514, -4.013], [6.02, 2.838, -4.013], [6.02, 8.514, -4.013], [2.007, 1.419, -2.007], [2.007, 7.095, -2.007], [6.02, 1.419, -2.007], [6.02, 7.095, -2.007], [4.013, 5.676, -2.007], [4.013, 0.0, -2.007], [0.0, 5.676, -2.007], [0.0, 0.0, -2.007], [4.013, 4.257, 0.0], [4.013, 9.932, 0.0], [0.0, 4.257, 0.0], [0.0, 9.932, 0.0], [6.02, 8.514, 0.0], [6.02, 2.838, 0.0], [2.007, 8.514, 0.0], [2.007, 2.838, 0.0], [6.02, 7.095, 2.007], [6.02, 1.419, 2.007], [2.007, 7.095, 2.007], [2.007, 1.419, 2.007], [0.0, 0.0, 2.007], [0.0, 5.676, 2.007], [4.013, 0.0, 2.007], [4.013, 5.676, 2.007], [0.0, 9.932, 4.013], [0.0, 4.257, 4.013], [4.013, 9.932, 4.013], [4.013, 4.257, 4.013], [2.007, 2.838, 4.013], [2.007, 8.514, 4.013], [6.02, 2.838, 4.013], [6.02, 8.514, 4.013], [2.007, 1.419, 6.02], [2.007, 7.095, 6.02], [6.02, 1.419, 6.02], [6.02, 7.095, 6.02], [4.013, 5.676, 6.02], [4.013, 0.0, 6.02], [0.0, 5.676, 6.02], [0.0, 0.0, 6.02], [8.028, 4.156, 7.906], [5.987, 2.854, 7.966], [2.046, 2.834, 8.008], [4.034, 4.285, 8.006], [6.012, 8.5, 8.042], [7.984, 9.958, 8.063], [1.989, 8.56, 8.061], [4.024, 9.962, 8.124], [0.054, 5.453, 9.915], [1.98, 1.424, 9.998], [7.918, 0.137, 9.992], [2.015, 6.954, 9.951], [5.943, 1.586, 10.017], [6.21, 7.052, 10.03], [4.103, 5.673, 10.036], [4.027, 11.4, 10.179], [6.866, 8.267, 12.088], [3.722, 4.404, 12.107], [1.877, 2.522, 12.198], [8.009, 4.284, 12.102], [6.02, 2.703, 12.25], [7.599, 10.713, 12.301], [1.479, 6.885, 12.327], [4.211, 10.727, 12.581], [1.842, 0.044, 13.369], [1.899, 4.998, 14.146], [6.144, 0.795, 14.148], [4.077, 2.938, 14.198], [5.491, 9.078, 14.22], [7.758, 7.009, 14.273], [6.703, 10.318, 15.224], [5.234, 4.194, 15.151], [3.041, 6.169, 15.25], [7.407, 2.039, 15.26], [0.818, 8.305, 15.254], [4.47, 1.12, 15.306], [5.946, 7.319, 15.382], [2.287, 3.186, 15.351], [0.109, 5.22, 15.357], [1.631, 11.417, 15.33], [3.796, 9.321, 15.387], [1.99, 9.507, 16.342], [0.37, 3.369, 16.383], [6.235, 5.418, 16.358], [4.051, 7.46, 16.378], [7.792, 0.259, 16.402], [2.782, 1.442, 16.441], [4.995, 10.778, 16.571], [5.695, 2.54, 16.577], [7.174, 8.722, 16.64], [3.564, 4.487, 16.615], [1.354, 6.609, 16.586], [0.493, 10.194, 17.844], [5.332, 8.946, 17.743], [2.583, 8.085, 17.89], [1.07, 1.723, 17.655], [6.231, 0.849, 17.889], [3.18, 11.042, 17.711], [1.688, 4.766, 17.702], [6.944, 4.002, 17.84], [3.952, 2.676, 17.905], [7.532, 6.841, 17.719], [4.735, 6.044, 17.845], [7.521, 2.255, 19.038], [4.393, 0.91, 19.094], [1.657, 11.591, 19.17], [0.207, 5.363, 19.17], [5.112, 4.21, 18.928], [2.191, 3.166, 19.044], [0.68, 8.364, 18.989], [6.038, 7.433, 19.143], [2.85, 6.215, 19.028], [6.648, 10.339, 19.012], [3.832, 9.52, 19.142], [7.829, 0.423, 20.299], [5.089, 10.815, 20.529], [1.951, 9.681, 20.24], [0.515, 3.49, 20.443], [5.738, 2.538, 20.349], [2.93, 1.644, 20.444], [1.321, 6.845, 20.456], [6.286, 5.549, 20.206], [3.544, 4.617, 20.391], [7.162, 8.812, 20.498], [4.118, 7.612, 20.168], [6.868, 4.088, 21.741], [4.149, 2.911, 21.76], [1.154, 1.665, 21.667], [7.477, 6.94, 21.61], [4.759, 6.187, 21.682], [1.714, 4.935, 21.495], [0.412, 10.15, 21.724], [5.302, 8.958, 21.688], [2.617, 8.131, 21.686], [6.311, 0.85, 21.804], [3.15, 11.08, 21.597]]}}, {"contact_face": "(100)", "contact_strains_percent": [5.4, -0.6], "area_angstrom2": 91.1, "formula": "Ge104N63Ta61", "electron_barrier_eV": 0.8, "hole_barrier_eV": -0.15, "interface_energy_J_per_m2": 0.99, "k_mesh": [4, 4, 1], "largest_force_eV_per_angstrom": 0.156, "relaxation_settled": false, "thickest_mixed_layer_angstrom": 0.0, "contact_atoms": 124, "contact_atoms_over_3.6_angstrom_from_the_semiconductors": 91, "structure_from_the_learned_potential": {"lattice_angstrom": [[8.027, 5.676, 0.0], [-8.027, 5.676, 0.0], [1.849, -3.071, 42.32]], "species": ["N", "N", "N", "N", "N", "N", "Ta", "N", "N", "Ta", "Ta", "Ta", "Ta", "Ta", "Ta", "Ta", "N", "Ta", "N", "N", "N", "Ta", "Ta", "Ta", "Ta", "Ta", "Ta", "N", "Ta", "N", "N", "Ta", "N", "N", "N", "Ge", "Ge", "Ge", "Ge", "Ge", "Ge", "Ge", "Ge", "Ge", "Ge", "Ge", "Ge", "Ge", "Ge", "Ge", "Ge", "Ge", "Ge", "Ge", "Ge", "Ge", "Ge", "Ge", "Ge", "Ge", "Ge", "Ge", "Ge", "Ge", "Ge", "Ge", "Ge", "Ge", "Ge", "Ge", "Ge", "Ge", "Ge", "Ge", "Ge", "Ge", "Ge", "Ge", "Ge", "Ge", "Ge", "Ge", "Ge", "Ge", "Ge", "Ge", "Ge", "Ge", "Ge", "Ge", "Ge", "Ge", "Ge", "Ge", "Ge", "Ge", "Ge", "Ge", "Ge", "Ge", "Ge", "Ge", "Ge", "Ge", "Ge", "Ge", "Ge", "Ge", "Ge", "Ge", "Ge", "Ge", "Ge", "Ge", "Ge", "Ge", "Ge", "Ge", "Ge", "Ge", "Ge", "Ge", "Ge", "Ge", "Ge", "Ge", "Ge", "Ge", "Ge", "Ge", "Ge", "Ge", "Ge", "Ge", "Ge", "Ge", "Ge", "Ge", "Ge", "N", "N", "N", "Ta", "N", "N", "Ta", "Ta", "N", "Ta", "Ta", "Ta", "Ta", "Ta", "N", "N", "N", "Ta", "N", "Ta", "Ta", "Ta", "Ta", "Ta", "Ta", "Ta", "Ta", "N", "N", "N", "N", "N", "N", "N", "N", "Ta", "Ta", "Ta", "Ta", "Ta", "Ta", "Ta", "Ta", "Ta", "N", "N", "N", "N", "N", "N", "N", "N", "N", "Ta", "Ta", "Ta", "Ta", "Ta", "Ta", "Ta", "Ta", "Ta", "N", "N", "N", "N", "N", "N", "N", "N", "N", "Ta", "Ta", "Ta", "Ta", "Ta", "Ta", "Ta", "Ta", "Ta", "N", "N", "N", "N", "N", "N", "N", "N", "N"], "cartesian_positions_angstrom": [[3.308, 3.873, -16.76], [-3.842, 5.088, -16.82], [-2.196, 7.655, -16.83], [1.353, 1.5, -16.806], [0.704, 5.76, -16.821], [-0.231, 10.038, -16.768], [0.778, 3.639, -16.89], [2.191, 8.352, -16.743], [-1.373, 3.166, -16.757], [2.94, 6.1, -16.836], [-6.105, 4.988, -16.831], [0.033, 7.779, -16.795], [5.547, 4.37, -16.773], [-0.838, 0.947, -16.802], [-3.589, 2.762, -16.788], [-1.587, 5.445, -16.76], [5.06, 6.423, -16.73], [-4.42, 7.281, -16.733], [-3.716, 3.052, -14.771], [1.035, 3.553, -14.796], [5.699, 4.024, -14.762], [-4.044, 5.227, -14.667], [-2.013, 7.546, -14.665], [3.252, 3.818, -14.592], [-0.369, 10.498, -14.643], [2.393, 7.919, -14.639], [1.642, 1.472, -14.662], [0.149, 7.813, -14.674], [0.343, 5.603, -14.65], [-6.195, 4.957, -14.676], [2.629, 5.975, -14.662], [-1.191, 3.232, -14.583], [-0.606, 1.114, -14.624], [-1.832, 5.367, -14.563], [-4.21, 7.382, -14.51], [0.157, 4.466, -12.112], [1.848, 2.664, -12.117], [-0.065, 9.86, -12.034], [-4.03, 4.48, -12.05], [-1.995, 8.29, -12.042], [2.059, 8.591, -12.041], [-2.006, 3.064, -12.029], [4.021, 4.049, -12.031], [-1.994, 1.439, -10.16], [4.008, 5.663, -10.159], [2.026, 7.118, -10.092], [-0.019, 11.33, -10.09], [0.009, 5.702, -10.005], [-6.031, 7.076, -10.021], [-2.01, 7.072, -9.962], [-4.02, 5.692, -9.966], [-2.011, 2.801, -8.072], [4.019, 4.298, -8.074], [2.004, 8.493, -8.047], [0.003, 9.953, -8.044], [2.013, 2.846, -8.034], [-0.001, 4.245, -8.03], [-2.005, 8.534, -8.009], [-4.016, 4.237, -8.008], [2.007, 7.095, -6.02], [-2.007, 7.095, -6.02], [6.02, 7.095, -6.02], [-6.02, 7.095, -6.02], [-4.013, 5.676, -6.02], [0.0, 0.0, -6.02], [0.0, 5.676, -6.02], [4.013, 5.676, -6.02], [-4.013, 4.257, -4.013], [0.0, 9.932, -4.013], [0.0, 4.257, -4.013], [4.013, 4.257, -4.013], [-2.007, 8.514, -4.013], [2.007, 2.838, -4.013], [2.007, 8.514, -4.013], [-2.007, 2.838, -4.013], [-2.007, 7.095, -2.007], [-6.02, 7.095, -2.007], [2.007, 7.095, -2.007], [6.02, 7.095, -2.007], [-8.027, 5.676, -2.007], [4.013, 5.676, -2.007], [-4.013, 5.676, -2.007], [0.0, 5.676, -2.007], [0.0, 9.932, 0.0], [4.013, 4.257, 0.0], [-4.013, 4.257, 0.0], [0.0, 4.257, 0.0], [2.007, 2.838, 0.0], [-2.007, 2.838, 0.0], [-2.007, 8.514, 0.0], [2.007, 8.514, 0.0], [-6.02, 7.095, 2.007], [6.02, 7.095, 2.007], [-2.007, 7.095, 2.007], [2.007, 7.095, 2.007], [4.013, 5.676, 2.007], [0.0, 5.676, 2.007], [-8.027, 5.676, 2.007], [-4.013, 5.676, 2.007], [4.013, 4.257, 4.013], [0.0, 4.257, 4.013], [0.0, 9.932, 4.013], [-4.013, 4.257, 4.013], [-2.007, 2.838, 4.013], [2.007, 8.514, 4.013], [2.007, 2.838, 4.013], [-2.007, 8.514, 4.013], [6.02, 7.095, 6.02], [2.007, 7.095, 6.02], [-6.02, 7.095, 6.02], [-2.007, 7.095, 6.02], [0.0, 5.676, 6.02], [-4.013, 5.676, 6.02], [4.013, 5.676, 6.02], [0.0, 0.0, 6.02], [4.016, 4.244, 8.016], [-2.012, 2.849, 8.018], [2.005, 8.524, 8.024], [-0.005, 9.929, 8.031], [-0.008, 4.268, 8.044], [2.007, 2.825, 8.043], [-4.011, 4.297, 8.065], [-2.01, 8.474, 8.075], [3.998, 5.7, 9.974], [6.017, 7.074, 9.988], [1.967, 7.059, 9.988], [-8.011, 5.705, 10.013], [2.036, 1.449, 10.09], [-0.026, 5.632, 10.098], [-4.021, 5.651, 10.153], [-1.999, 7.105, 10.164], [-4.064, 4.002, 11.987], [-1.989, 8.747, 12.026], [2.092, 2.914, 12.048], [-1.985, 2.641, 12.065], [4.019, 4.504, 12.075], [-0.037, 4.187, 12.082], [1.867, 8.289, 12.086], [0.194, 10.114, 12.093], [3.838, 7.518, 14.578], [6.251, 5.424, 14.542], [-0.543, 6.849, 14.63], [-1.192, 8.947, 14.594], [-5.308, 6.003, 14.652], [1.92, 5.074, 14.696], [1.623, 7.282, 14.652], [-7.643, 5.641, 14.635], [0.228, 2.18, 14.731], [2.438, 2.284, 14.661], [-4.322, 4.015, 14.68], [-0.242, 4.888, 14.694], [-1.999, 1.914, 14.697], [4.085, 5.31, 14.715], [-2.3, 4.197, 14.734], [0.984, 9.277, 14.784], [4.36, 3.15, 14.813], [3.887, 7.555, 16.788], [-2.881, 6.411, 16.908], [6.45, 5.532, 16.77], [-3.53, 8.42, 16.794], [-0.615, 6.791, 16.848], [-2.537, 4.288, 16.838], [0.262, 2.143, 16.853], [1.801, 5.07, 16.834], [-5.155, 6.186, 16.84], [0.868, 9.233, 16.906], [2.303, 2.839, 16.761], [-1.372, 8.942, 16.748], [-0.301, 4.469, 16.822], [-7.344, 5.688, 16.744], [1.652, 7.215, 16.803], [-1.928, 2.075, 16.86], [4.132, 5.256, 16.849], [-4.866, 4.011, 16.85], [4.277, 5.331, 18.978], [-2.181, 2.016, 19.015], [-0.165, 4.688, 19.002], [-1.056, 8.918, 18.948], [-7.422, 5.87, 18.923], [2.42, 2.504, 18.942], [1.354, 7.011, 18.973], [-4.567, 3.867, 19.025], [-3.124, 6.481, 19.09], [-0.942, 6.759, 19.062], [1.195, 9.276, 19.076], [-5.259, 5.937, 19.03], [2.104, 4.776, 19.0], [3.549, 7.377, 18.984], [-2.362, 4.29, 19.04], [-3.362, 8.752, 18.982], [6.472, 5.47, 19.001], [0.104, 2.438, 19.071], [6.236, 5.641, 21.179], [0.31, 2.463, 21.243], [1.832, 4.87, 21.151], [0.937, 9.174, 21.197], [-5.151, 6.266, 21.159], [-3.405, 8.507, 21.144], [3.875, 7.47, 21.156], [-2.615, 4.125, 21.181], [-0.66, 6.91, 21.213], [1.646, 7.069, 21.174], [-4.896, 4.0, 21.208], [-2.856, 6.318, 21.262], [4.087, 5.154, 21.17], [-1.856, 2.1, 21.184], [-0.432, 4.646, 21.179], [-1.299, 9.145, 21.104], [-7.427, 5.826, 21.136], [2.474, 2.785, 21.126], [-7.3, 5.971, 23.335], [2.271, 2.614, 23.326], [4.294, 5.254, 23.378], [-4.638, 3.82, 23.375], [-2.825, 6.624, 23.381], [-1.136, 8.883, 23.315], [-2.23, 1.957, 23.348], [-0.109, 4.45, 23.331], [1.403, 7.236, 23.373], [3.573, 7.298, 23.297], [-2.434, 4.266, 23.37], [-0.679, 6.587, 23.385], [6.586, 5.448, 23.293], [-0.051, 2.316, 23.392], [2.054, 4.934, 23.322], [1.077, 9.472, 23.325], [-4.992, 6.066, 23.308], [-3.503, 8.733, 23.3]]}, "structure_relaxed_in_r2scan": {"lattice_angstrom": [[8.027, 5.676, 0.0], [-8.027, 5.676, 0.0], [1.769, -3.21, 42.23]], "species": ["N", "N", "N", "N", "N", "N", "Ta", "N", "N", "Ta", "Ta", "Ta", "Ta", "Ta", "Ta", "Ta", "N", "Ta", "N", "N", "N", "Ta", "Ta", "Ta", "Ta", "Ta", "Ta", "N", "Ta", "N", "N", "Ta", "N", "N", "N", "Ge", "Ge", "Ge", "Ge", "Ge", "Ge", "Ge", "Ge", "Ge", "Ge", "Ge", "Ge", "Ge", "Ge", "Ge", "Ge", "Ge", "Ge", "Ge", "Ge", "Ge", "Ge", "Ge", "Ge", "Ge", "Ge", "Ge", "Ge", "Ge", "Ge", "Ge", "Ge", "Ge", "Ge", "Ge", "Ge", "Ge", "Ge", "Ge", "Ge", "Ge", "Ge", "Ge", "Ge", "Ge", "Ge", "Ge", "Ge", "Ge", "Ge", "Ge", "Ge", "Ge", "Ge", "Ge", "Ge", "Ge", "Ge", "Ge", "Ge", "Ge", "Ge", "Ge", "Ge", "Ge", "Ge", "Ge", "Ge", "Ge", "Ge", "Ge", "Ge", "Ge", "Ge", "Ge", "Ge", "Ge", "Ge", "Ge", "Ge", "Ge", "Ge", "Ge", "Ge", "Ge", "Ge", "Ge", "Ge", "Ge", "Ge", "Ge", "Ge", "Ge", "Ge", "Ge", "Ge", "Ge", "Ge", "Ge", "Ge", "Ge", "Ge", "Ge", "Ge", "N", "N", "N", "Ta", "N", "N", "Ta", "Ta", "N", "Ta", "Ta", "Ta", "Ta", "Ta", "N", "N", "N", "Ta", "N", "Ta", "Ta", "Ta", "Ta", "Ta", "Ta", "Ta", "Ta", "N", "N", "N", "N", "N", "N", "N", "N", "Ta", "Ta", "Ta", "Ta", "Ta", "Ta", "Ta", "Ta", "Ta", "N", "N", "N", "N", "N", "N", "N", "N", "N", "Ta", "Ta", "Ta", "Ta", "Ta", "Ta", "Ta", "Ta", "Ta", "N", "N", "N", "N", "N", "N", "N", "N", "N", "Ta", "Ta", "Ta", "Ta", "Ta", "Ta", "Ta", "Ta", "Ta", "N", "N", "N", "N", "N", "N", "N", "N", "N"], "cartesian_positions_angstrom": [[3.348, 3.928, -16.753], [-3.824, 5.083, -16.797], [-2.103, 7.677, -16.786], [1.383, 1.482, -16.776], [0.705, 5.708, -16.831], [-0.192, 10.036, -16.726], [0.837, 3.594, -16.899], [2.148, 8.397, -16.695], [-1.331, 3.182, -16.741], [2.917, 6.211, -16.788], [-6.076, 5.015, -16.833], [0.061, 7.725, -16.727], [5.603, 4.4, -16.711], [-0.871, 0.912, -16.806], [-3.663, 2.818, -16.756], [-1.598, 5.449, -16.615], [5.046, 6.472, -16.747], [-4.312, 7.3, -16.636], [-3.734, 3.085, -14.72], [1.035, 3.56, -14.8], [5.742, 4.038, -14.732], [-4.006, 5.256, -14.603], [-2.102, 7.513, -14.555], [3.26, 3.876, -14.57], [-0.358, 10.531, -14.602], [2.411, 7.937, -14.602], [1.744, 1.503, -14.604], [0.157, 7.795, -14.683], [0.3, 5.574, -14.562], [-6.18, 4.978, -14.69], [2.602, 5.991, -14.627], [-1.187, 3.306, -14.568], [-0.536, 1.109, -14.644], [-1.878, 5.375, -14.407], [-4.173, 7.436, -14.374], [0.13, 4.418, -12.084], [1.895, 2.702, -12.085], [-0.039, 9.9, -12.008], [-4.072, 4.449, -12.0], [-1.959, 8.342, -11.976], [2.035, 8.557, -12.002], [-2.047, 3.046, -11.994], [4.058, 4.086, -12.014], [-1.997, 1.444, -10.124], [4.013, 5.668, -10.124], [2.018, 7.089, -10.063], [-0.005, 11.367, -10.062], [-0.005, 5.68, -9.965], [-6.01, 7.093, -9.985], [-2.001, 7.063, -9.936], [-4.015, 5.705, -9.935], [-2.02, 2.817, -8.049], [4.028, 4.281, -8.058], [1.995, 8.5, -8.034], [0.008, 9.951, -8.039], [2.019, 2.863, -8.012], [-0.006, 4.225, -8.008], [-1.995, 8.54, -7.998], [-4.025, 4.231, -8.002], [2.007, 7.095, -6.02], [-2.007, 7.095, -6.02], [6.02, 7.095, -6.02], [-6.02, 7.095, -6.02], [-4.013, 5.676, -6.02], [0.0, 0.0, -6.02], [0.0, 5.676, -6.02], [4.013, 5.676, -6.02], [-4.013, 4.257, -4.013], [0.0, 9.932, -4.013], [0.0, 4.257, -4.013], [4.013, 4.257, -4.013], [-2.007, 8.514, -4.013], [2.007, 2.838, -4.013], [2.007, 8.514, -4.013], [-2.007, 2.838, -4.013], [-2.007, 7.095, -2.007], [-6.02, 7.095, -2.007], [2.007, 7.095, -2.007], [6.02, 7.095, -2.007], [-8.027, 5.676, -2.007], [4.013, 5.676, -2.007], [-4.013, 5.676, -2.007], [0.0, 5.676, -2.007], [0.0, 9.932, 0.0], [4.013, 4.257, 0.0], [-4.013, 4.257, 0.0], [0.0, 4.257, 0.0], [2.007, 2.838, 0.0], [-2.007, 2.838, 0.0], [-2.007, 8.514, 0.0], [2.007, 8.514, 0.0], [-6.02, 7.095, 2.007], [6.02, 7.095, 2.007], [-2.007, 7.095, 2.007], [2.007, 7.095, 2.007], [4.013, 5.676, 2.007], [0.0, 5.676, 2.007], [-8.027, 5.676, 2.007], [-4.013, 5.676, 2.007], [4.013, 4.257, 4.013], [0.0, 4.257, 4.013], [0.0, 9.932, 4.013], [-4.013, 4.257, 4.013], [-2.007, 2.838, 4.013], [2.007, 8.514, 4.013], [2.007, 2.838, 4.013], [-2.007, 8.514, 4.013], [6.02, 7.095, 6.02], [2.007, 7.095, 6.02], [-6.02, 7.095, 6.02], [-2.007, 7.095, 6.02], [0.0, 5.676, 6.02], [-4.013, 5.676, 6.02], [4.013, 5.676, 6.02], [0.0, 0.0, 6.02], [3.996, 4.237, 8.002], [-1.99, 2.859, 8.009], [2.017, 8.532, 8.019], [0.003, 9.913, 8.009], [0.012, 4.276, 8.039], [1.997, 2.824, 8.038], [-3.997, 4.267, 8.035], [-2.016, 8.507, 8.034], [4.009, 5.71, 9.95], [6.027, 7.063, 9.95], [2.013, 7.094, 10.0], [-8.028, 5.674, 9.989], [2.012, 1.416, 10.065], [-0.004, 5.671, 10.081], [-4.024, 5.662, 10.073], [-2.003, 7.095, 10.062], [-3.966, 4.144, 11.989], [-2.094, 8.616, 11.98], [2.068, 2.879, 12.024], [-1.989, 2.655, 12.013], [3.982, 4.452, 12.005], [-0.035, 4.204, 12.035], [1.909, 8.404, 12.106], [0.079, 10.068, 12.08], [3.778, 7.38, 14.556], [6.193, 5.28, 14.487], [-0.648, 6.746, 14.508], [-1.341, 8.671, 14.479], [-5.451, 5.903, 14.648], [1.824, 5.069, 14.705], [1.578, 7.224, 14.558], [-7.809, 5.509, 14.61], [0.178, 2.069, 14.64], [2.346, 2.155, 14.611], [-4.445, 3.871, 14.589], [-0.339, 4.801, 14.651], [-2.042, 1.833, 14.606], [4.129, 5.238, 14.627], [-2.361, 4.006, 14.703], [0.777, 9.171, 14.792], [4.299, 3.067, 14.742], [3.787, 7.504, 16.777], [-2.936, 6.304, 16.86], [6.386, 5.408, 16.728], [-3.638, 8.306, 16.714], [-0.724, 6.627, 16.732], [-2.66, 4.122, 16.772], [0.104, 1.991, 16.777], [1.642, 5.01, 16.802], [-5.178, 6.124, 16.804], [0.784, 9.153, 16.9], [2.167, 2.767, 16.692], [-1.464, 8.811, 16.666], [-0.406, 4.321, 16.811], [-7.371, 5.604, 16.789], [1.572, 7.137, 16.748], [-2.037, 1.973, 16.812], [4.05, 5.183, 16.779], [-4.984, 3.934, 16.786], [4.209, 5.264, 18.898], [-2.245, 1.847, 18.975], [-0.221, 4.558, 18.969], [-1.134, 8.832, 18.854], [-7.331, 5.874, 18.956], [2.302, 2.414, 18.834], [1.247, 6.967, 18.962], [-4.625, 3.711, 18.925], [-3.088, 6.439, 19.067], [-0.986, 6.639, 19.002], [1.096, 9.251, 19.057], [-5.166, 5.828, 19.018], [2.014, 4.712, 18.934], [3.422, 7.264, 18.963], [-2.492, 4.172, 18.989], [-3.466, 8.663, 18.86], [6.471, 5.368, 18.958], [-0.003, 2.353, 18.99], [6.145, 5.533, 21.104], [0.231, 2.438, 21.171], [1.736, 4.717, 21.084], [0.862, 9.024, 21.116], [-5.178, 6.144, 21.172], [-3.484, 8.354, 21.017], [3.809, 7.277, 21.116], [-2.646, 3.94, 21.128], [-0.767, 6.834, 21.21], [1.579, 6.932, 21.156], [-4.886, 3.791, 21.128], [-2.92, 6.149, 21.237], [4.05, 4.971, 21.121], [-1.872, 1.955, 21.131], [-0.521, 4.621, 21.089], [-1.345, 9.065, 21.022], [-7.485, 5.766, 21.12], [2.425, 2.656, 21.009], [-7.323, 5.855, 23.291], [2.256, 2.42, 23.196], [4.225, 5.057, 23.374], [-4.633, 3.666, 23.308], [-2.795, 6.57, 23.336], [-1.227, 8.819, 23.223], [-2.307, 1.87, 23.29], [-0.267, 4.28, 23.167], [1.387, 7.124, 23.365], [3.512, 7.084, 23.212], [-2.506, 4.162, 23.343], [-0.644, 6.417, 23.375], [6.476, 5.365, 23.224], [-0.044, 2.188, 23.372], [1.882, 4.739, 23.281], [1.024, 9.314, 23.233], [-5.004, 5.919, 23.252], [-3.564, 8.583, 23.218]]}}], "notes_on_the_results": {"notes": ["the relaxation of cell 4 stopped before it had settled, so those values aren't a fully relaxed interface's", "at this strain the contact's ideal crystal is unstable, and distorts in the cell as it does in the bulk; the interface energy is rough, since a thin film needn't distort just as that bulk does, and each 0.03 eV an atom between them is worth about 0.3 J/m², or 28% of the interface energy", "at hole barriers under 0.02 eV the Fermi level is inside r²SCAN's own valence band, whose holes may hold the barrier up", "the search could add or remove atoms at the chemical potentials given, as if from a reservoir, and the interface energy includes what that gained; had the two crystals been their only source, with pure elements left over, the same cells would give 1.37 J/m², or less if those elements reacted in turn"]}, "run_times": ["structure search with the learned potential PET-MAD, 8 runs (105 to 281 atoms): 351 to 1,294 s each on 16 vCPUs (AMD EPYC, Intel Xeon).", "r²SCAN relaxation in our DFT code, 2 runs (228 to 281 atoms): 856 to 1,026 s each on 60 vCPUs (AMD EPYC).", "r²SCAN single point in our DFT code (281 atoms): 892 s on 60 vCPUs (AMD EPYC).", "r²SCAN relaxation in our DFT code, 2 runs (157 to 206 atoms): 485 to 1,198 s each on 16 vCPUs (AMD EPYC).", "r²SCAN single point in our DFT code (157 atoms): 259 s on 16 vCPUs (AMD EPYC).", "r²SCAN single point in our DFT code, 2 runs (206 to 228 atoms): 126 to 395 s each on 60 vCPUs (AMD EPYC).", "relaxation of the strained bulk contact with the learned potential PET-MAD, 4 runs (2 atoms): 12 to 15 s each on 4 vCPUs (AMD EPYC).", "relaxations of a shaken bulk supercell with the learned potential PET-MAD, 4 runs (64 to 96 atoms): 51 to 72 s each on 16 vCPUs (AMD EPYC).", "r²SCAN relaxation of a bulk supercell of the contact in our DFT code, 4 runs (64 to 96 atoms): 203 to 323 s each on 16 vCPUs (AMD EPYC, Intel Xeon).", "r²SCAN single point of a bulk supercell of the contact in our DFT code, 8 runs (64 to 96 atoms): 34 to 409 s each on 16 vCPUs (AMD EPYC, Intel Xeon).", "r²SCAN single points of the bulk references in our DFT code (2 atoms): 4 s on 16 vCPUs (AMD EPYC)."]}